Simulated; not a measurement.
{"formula": "CuInS2", "space_group": "I-42d", "property": "the optical frequencies, with the atoms that move in each", "method": {"name": "lattice dynamics at Γ, starting from the crystal as relaxed in PBE", "program": "our DFT code", "run_in": "PBE", "as_run": ["Our DFT code calculated the vibrations at Γ by perturbation theory in PBE, for the relaxed crystal."], "in_general": "The harmonic frequencies at the zone centre of the primitive cell are calculated in the ground state's own method and magnetic order, for a metal or an insulator. They leave out the longitudinal shift, anharmonicity and the rest of the zone, so they can't show that a crystal is stable. Against 15 or more crystals' measurements, r²SCAN's and HSE06's highest frequency was typically 2 or 3% off, more if soft. Our DFT code gives the force constants, or VASP the forces on displaced atoms, from which our own scripts take them. The scripts impose the crystal's symmetry and the acoustic sum rule, and find the modes."}, "notes": ["Our DFT code calculated the vibrations at Γ by perturbation theory in PBE, for the relaxed crystal."], "structure": {"cell": {"a": 5.577, "c": 11.236}, "sites": [["Cu", "4a", 0, 0, 0], ["In", "4b", 0, 0, 0.5], ["S", "8d", 0.22, 0.25, 0.125]], "relaxed_in": "PBE", "starting_structure": "a measured one from the Crystallography Open Database"}, "values": {"lowest_optical_vibration_at_Γ_in_cm⁻¹": 71, "highest_vibration_at_Γ_without_the_longitudinal_shift_in_cm⁻¹": 301}, "notes_on_the_results": {"notes": ["Optical vibrations at Γ in cm⁻¹, each with the element that has the largest share of its kinetic energy: 71 (×2, 61% Cu), 77 (53% Cu), 84 (×2, 59% In), 90 (48% Cu), 133 (×2, 68% Cu), 148 (51% Cu), 220 (73% S), 229 (×2, 78% S), 266 (100% S), 268 (100% S), 276 (×2, 82% S), 290 (×2, 87% S), 293 (100% S), 299 (90% S), 301 (88% S).", "Each element's frequency in cm⁻¹, if one of its atoms moved in every primitive cell, all in step, with the other atoms held, as a root mean square over sites and directions: Cu 116, In 138 and S 255. The root mean square of all the frequencies at Γ, with the three acoustic ones as zero, is 202 cm⁻¹."]}, "run_times": {"this_calculation": ["Our DFT code, PBE DFPT Γ-point phonons with their ground state (8 atoms, 600 k-points): 86 s on 16 vCPUs (AMD EPYC)."]}}